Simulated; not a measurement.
{"formula": "Y3ZnAl2", "space_group": "P4/mmm", "property": "electric field gradients and quadrupole couplings", "method": {"name": "r²SCAN", "program": "dft", "known_error": "In our tests on 74 crystals, 83 quadrupole couplings of various elements lay typically 10% from the measured ones, and within 25% four times in five, though small ones can be far off."}, "notes": ["The gradients are for atoms at rest. Vzz is the tensor's principal value of largest size. A coupling is the size of eQVzz/h, for the isotope's tabulated quadrupole moment Q (Stone, IAEA, INDC(NDS)-0833, 2021). A site's number counts its element's sites in the structure's order."], "caution": "Some of these results are doubtful; see the notes after them.", "structure": {"cell": {"a": 3.557, "c": 10.994}, "sites": [["Y", "1a", 0, 0, 0], ["Y", "2g", 0, 0, 0.3399], ["Zn", "1d", 0.5, 0.5, 0.5], ["Al", "2h", 0.5, 0.5, 0.1716]], "relaxed_in": "r²SCAN", "starting_structure": "a calculated one from the Alexandria database"}, "values": {"sites": {"Y1": {"Vzz_1e21_V_per_m2": -1.18, "asymmetry": 0.0}, "Y2": {"Vzz_1e21_V_per_m2": 0.4, "asymmetry": 0.0}, "Zn": {"Vzz_1e21_V_per_m2": 1.77, "asymmetry": 0.0, "isotope": "67Zn", "quadrupole_coupling_size_MHz": 5.22, "highest_NQR_line_MHz": 1.57}, "Al": {"Vzz_1e21_V_per_m2": -0.89, "asymmetry": 0.0, "Vzz_axis": "along c", "isotope": "27Al", "quadrupole_coupling_size_MHz": 3.16, "highest_NQR_line_MHz": 0.949}}}, "ground_state": {"method": "r²SCAN", "program": "dft", "energy_above_hull_meV_per_atom": 15, "magnetic_order": "none"}, "notes_on_the_results": {"notes": ["By Löwdin's projections, Al's p orbital along the axis of Vzz holds 0.87 electrons, and the two across it 0.77 each on average. These counts move charge from anions to cations, so they compare only between sites with like neighbours, and to about 0.03 electron. In our tests an imbalance of under 0.2 electron followed the gradient poorly.", "At Y1, Y2 and Zn, a coarser mesh of k-points may change the gradient by up to a quarter, or by 0.04 × 10²¹ V/m² where it is small."]}, "run_times": {"this_property": ["r²SCAN single point with electric field gradients (6 atoms, 2,890 k-points): 7 s on 16 vCPUs (AMD EPYC).", "r²SCAN single point with electric field gradients (6 atoms, 1,296 k-points): 17 s on 4 vCPUs (AMD EPYC).", "r²SCAN single point (6 atoms, 588 k-points): 10 s on 4 vCPUs (AMD EPYC).", "Together these used 3.7 vCPU-minutes."]}}